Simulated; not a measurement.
{"formula": "Y2Ni3RhGa4", "space_group": "P-4m2", "property": "plasma frequency and Fermi velocity", "method": {"name": "r²SCAN", "program": "The DFT code and BoltzTraP2 26.3.1", "known_error": "In our tests on 28 metals, its plasma frequencies missed the measured ones by 13% in the median and were mostly too high, most of all in the magnets Fe and FeSn, at 1.7 and 2.6 times the measured."}, "notes": ["BoltzTraP2 interpolated the bands from 780 irreducible k-points. The sums over the Fermi surface are at 300 K, without spin–orbit coupling. The plasma frequency is Drude's, unscreened. All electrons are taken to have one mean free path λ, which isn't calculated. Correlations that make electrons heavier are left out."], "structure": {"cell": {"a": 4.068, "c": 9.869}, "sites": [["Y", "2g", 0, 0.5, 0.2527], ["Ni", "1a", 0, 0, 0], ["Ni", "2g", 0, 0.5, 0.6292], ["Rh", "1b", 0.5, 0.5, 0], ["Ga", "1c", 0.5, 0.5, 0.5], ["Ga", "1d", 0, 0, 0.5], ["Ga", "2g", 0, 0.5, 0.8654]], "relaxed_in": "r²SCAN", "starting_structure": "a calculated one from the Alexandria database"}, "values": {"plasma_frequency_eV": 4.56, "rms_fermi_velocity_1e5_m_per_s": 4.69, "resistivity_times_mean_free_path_1e-16_ohm_m2": 11.8, "lowest_plasma_frequency_eV": 3.62, "highest_plasma_frequency_eV": 4.96, "resistivity_times_mean_free_path_along_best_axis_1e-16_ohm_m2": 9.66, "resistivity_times_mean_free_path_along_worst_axis_1e-16_ohm_m2": 21.3}, "ground_state": {"method": "r²SCAN", "program": "dft", "energy_above_hull_meV_per_atom": 14, "magnetic_order": "none"}, "notes_on_the_results": {"notes": ["The plasma frequency is 4.96 eV in the ab plane and 3.62 along c, with a root mean square of 4.56. On their own k-mesh, these sums have 0.59 states per eV and atom at the Fermi level.", "The resistivity times λ is 9.66 × 10⁻¹⁶ Ω m² in the ab plane and 21.3 along c, with a harmonic mean of 11.8."]}, "run_times": {"this_property": ["r²SCAN single point with band energies (10 atoms, 256 k-points, bands at 56 k-points): 28 s on 4 vCPUs (AMD EPYC).", "r²SCAN single point with band energies, 6 runs (10 atoms, 256 k-points): from 14 s (bands at 135 k-points) to 30 s (bands at 780 k-points) on 16 vCPUs (AMD EPYC), summing to 2.3 min.", "BoltzTraP2, band interpolation and Boltzmann transport, 4 runs (10 atoms, 10 bands): from 5 s (135 irreducible k-points) to 8 s (780 irreducible k-points) on 4 vCPUs (Intel Xeon), summing to 25 s.", "Together these used 40 vCPU-minutes."]}}